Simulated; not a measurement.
{"formula": "Ca2CuAu6", "space_group": "P-3m1", "property": "Bader charges", "method": {"name": "r²SCAN, with Bader's analysis of the density", "program": "our DFT code", "known_error": "In our tests on over 100 crystals, our DFT code's and VASP's mean charges of an element differed by 0.01 e in the median, and by about 0.3 e at most, in perchlorates, where our DFT code's match a calculation with all the electrons."}, "notes": ["A Bader charge is not an oxidation state: in a salt it's usually smaller, and in an alloy it also counts how the atoms share the space.", "Our own script averages the atoms' charges, and gives any maximum of the density on a bond between two like atoms of a non-metal or metalloid to those atoms.", "Electrons between the atoms, as in an electride, count as an atom's unless the density has a maximum there.", "The values leave out spin–orbit coupling."], "values": {"mean_charges_e": {"Ca": 1.47, "Cu": 0.2, "Au": -0.52}, "mean_basin_volumes_Å3": {"Ca": 13.3, "Cu": 13.2, "Au": 23.1}}, "structure": {"cell": {"a": 5.771, "c": 6.185}, "sites": [["Ca", "2d", "1/3", "2/3", 0.1395], ["Cu", "1a", 0, 0, 0], ["Au", "6i", 0.172, 0.828, 0.6886]], "relaxed_in": "r²SCAN", "starting_structure": "a calculated one from the Alexandria database"}, "ground_state": {"method": "r²SCAN", "program": "our DFT code", "energy_above_hull_meV_per_atom": 30, "magnetic_order": "none"}, "run_times": {"this_property": ["Our DFT code, r²SCAN single point with Bader charges (9 atoms, 600 k-points): 28 s on 4 vCPUs (AMD EPYC)."]}}